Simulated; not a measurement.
{"formula": "Ag2InF6", "space_group": "P4_2/mnm", "property": "lattice thermal conductivity", "of": {"temperature_K": 300}, "method": {"name": "the phonons' Boltzmann equation by relaxation times, with three-phonon and isotope scattering but none by electrons or spins, and wave-like tunnelling between branches, on forces from r²SCAN", "program": "The DFT code and phono3py 4.13, with our own scripts for the force constants", "known_error": "In our tests near 300 K, some in PBEsol, crystals that were too anharmonic for this method or had imaginary modes came out at 0.3 to 4 times the measured value."}, "notes": ["The crystal is taken as perfectly ordered, and any mixing of its elements on one kind of site, as in a solid solution, would usually lower the conductivity, and greatly if their masses differ widely.", "An element's sites are numbered in the order in which the structure lists them.", "The supercells' electrons are smeared by 0.2 eV, which weakens any anomaly that comes from the Fermi surface.", "The remaining notes are on the crystal's structure and ground state.", "Without a U, r²SCAN can turn an insulating oxide or halide with moments into a metal.", "r²SCAN can give a metal moments that are too large, or that the real one lacks, and can choose the wrong order."], "caution": "Some of these results are doubtful; see the notes after them.", "values": {"conductivity_W_per_m_K": null}, "structure": {"cell": {"a": 5.043, "c": 10.711}, "sites": [["Ag", "4e", 0, 0, 0.3343], ["In", "2a", 0, 0, 0], ["F", "4f", 0.2874, 0.2874, 0], ["F", "8j", 0.308, 0.308, 0.3498]], "relaxed_in": "r²SCAN", "starting_structure": "a calculated one from the Alexandria database"}, "ground_state": {"method": "r²SCAN", "program": "dft", "energy_above_hull_meV_per_atom": 27, "magnetic_order": "ferromagnetic"}, "notes_on_the_results": {"notes": ["The conductivity isn't settled, since the fitted force constants give imaginary phonons, among them one of 19i cm⁻¹ at Γ, moving the atoms mostly perpendicular to c, with 100% of its kinetic energy on F (55% on F2 and 45% on F1), so the crystal may be unstable at 0 K in this method, though the error from the fit or the k-points can be as large in a soft mode.", "With the imaginary modes simply left out, phono3py gives 0.96 W/(m K) at 300 K, as a mean over directions, with principal values from 0.91 to 0.99. That is by relaxation times and tunnelling, and without four-phonon scattering. It may be far off, and counts as no value. In our test in DFT, five real crystals with modes of up to 110i cm⁻¹ came out at 0.3 to 1.9 times their measured conductivities.", "The forces are those of the ferromagnetic state that was calculated, at 0 K. Heat that the spins carry is left out, and so is their scattering of phonons. That scattering would lower the lattice's part, above all where the spins are disordered. In r²SCAN the crystal has no gap, or one of under 0.1 eV. Heat that electrons carry, which is most of a good metal's, is left out, and so is their scattering of phonons. In our test, InAs, InSb and black phosphorus, whose calculated gaps are under 0.1 eV, came within 13% of their measured conductivities. Cu, TiC and θ-TaN came within 15% of the lattice's part in published calculations that have that scattering, but W was 4 times as high. Al was about 2 to 3.5 times as high as published even without it. TiN, HfN, TaC and NbC, which were checked for their high values, were 4 to 9 times as high as published lattice parts.", "Its harmonic spectrum, by frozen waves, has a mode of 13i cm⁻¹ at Γ, so the crystal may distort at 0 K, and all of this is for the undistorted structure. r²SCAN can invent an imaginary mode in a magnetic metal: in our test it gave a stable ferromagnet (hcp Co) a large one, in two programs. In those waves only one wavevector has an imaginary mode, as in that test, so it may well be invented, and the same error may be in the other modes."]}, "run_times": {"this_property": ["Drawing of randomly displaced supercells: 1 s on 4 vCPUs (Intel Xeon).", "r²SCAN single point, 70 runs (spin-polarised): from 41 s (54 atoms, 24 k-points) to 2.4 min (90 atoms, 3×3×3 k-mesh) on 16 vCPUs, summing to 1.7 h.", "phono3py, harmonic phonons, after a fit of force constants to given forces (18 atoms, 405 q-points): 42 s on 16 vCPUs (AMD EPYC).", "phono3py, phonon Boltzmann transport by relaxation times with three-phonon scattering, after a fit of force constants to given forces (18 atoms, 405 q-points): 81 s on 16 vCPUs (AMD EPYC).", "Together these used 28 vCPU-hours."]}}